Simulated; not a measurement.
{"formula": "SnF4", "space_group": "I4/mmm", "property": "point defect", "of": {"defect": "O on F's site", "site": ["F", "4c", 0, 0.5, 0]}, "method": {"name": "HSE06 supercell at one k-point, with the atoms held where r²SCAN+rVV10 left them after a search in PBEsol, and corrected for its size", "program": "VASP 6.6.1, with our DFT code for the band gap and the permittivities, and pydefect 0.10.1 for the correction", "known_error": "Only two deep acceptors' levels were checked, which were 0.06 and 0.13 eV deeper than measured."}, "notes": ["Charges from +3 to −1 were calculated, in a supercell of 80 atoms whose images lie 11.2 Å apart. There, at one mean-value k-point, away from Γ, VASP relaxed 19 defect structures with PBEsol, and then, with r²SCAN+rVV10, the best at each charge that the defect held. A relaxation stops, often at its first step in the second functional, once it is predicted to gain under 4 meV more in the first or 8 meV in the second, and that gain is counted. One that runs out of steps may have up to 50 meV left. The size correction (after Kumagai and Oba) uses a static permittivity of 4.0 to 10.5 by axis. Of two sites it is on the one that is lowest at a charge of −1, by 1.09 eV in PBEsol. Its other charges were started only there, and on another site its levels may differ.", "The remaining notes are on the crystal's structure and ground state.", "The gap of a halide in r²SCAN+rVV10 is typically 25 to 35% too narrow, by our tests."], "caution": "Some of these results are doubtful; see the notes after them.", "structure": {"cell": {"a": 4.062, "c": 7.67}, "sites": [["Sn", "2a", 0, 0, 0], ["F", "4c", 0, 0.5, 0], ["F", "4e", 0, 0, 0.2462]], "relaxed_in": "r²SCAN+rVV10", "starting_structure": "a measured one from the Crystallography Open Database"}, "values": {"stable_charges": null, "transition_levels": null}, "ground_state": {"method": "r²SCAN+rVV10", "program": "our DFT code", "energy_above_hull_meV_per_atom": 0, "magnetic_order": "none"}, "notes_on_the_results": {"notes": ["VASP then ran HSE06 on five of the defect's structures and on the perfect cell, with the atoms held. Those are the states that were stable in r²SCAN or might become so, and the hybrid hasn't tested any other charge. The valence-band top is the perfect cell's highest level, moved by r²SCAN's step from its k-point to the true top, and the gap of 5.7 eV is HSE06's by our DFT code. These values leave out spin–orbit coupling, which hardly changes the ground state's gap.", "Its levels in HSE06 aren't settled, since not every run finished soundly.", "Counting from the valence-band top, the study from r²SCAN+rVV10's energies, in the same gap, has (+2/0) at 1.30 eV; (0/−1) at 3.41 eV.", "These further numbers aren't settled. By HSE06's own states, at +2, +1, 0 and −1, (+2/0) lies 1.21 eV above the valence-band top, and (0/−1) lies 2.21 eV below the conduction-band bottom.", "The remaining notes are on the crystal's structure and ground state.", "Learned potentials relaxed some other structures of this formula and put them higher, and DFT didn't calculate them, so one may still be lower."]}, "run_times": {"this_property": ["Our DFT code, r²SCAN single point, 2 runs (5 atoms): 4 s (128 k-points) and 6 s (600 k-points) on 4 vCPUs (AMD EPYC).", "Our DFT code, r²SCAN single point with band energies, 3 runs (5 atoms): from 4 s (7×7×7 k-mesh, bands at 4 k-points) to 7 s (128 k-points, bands at 90 k-points) on 4 vCPUs (AMD EPYC), summing to 16 s.", "Our DFT code, HSE06 single point with band energies (5 atoms, 75 k-points, bands at 1 k-point): 8 s on 16 vCPUs (AMD EPYC).", "Our DFT code, r²SCAN DFPT Γ-point phonons, permittivity and Born charges with their ground state (5 atoms, 128 k-points, further k-points of its own for the field's response): 15 s on 4 vCPUs (AMD EPYC).", "pydefect, finite-size charge corrections, 23 runs: 2 to 3 s each on 4 vCPUs (AMD EPYC), summing to 61 s.", "Its runs, timed or not, include those on the perfect crystal, and the semilocal search for the defect's structures."]}}